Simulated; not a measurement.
{"formula": "Ba2Pd2Sn", "space_group": "Immm", "property": "optical response and colour of a metal", "method": {"name": "r²SCAN", "program": "dft", "known_error": "In our tests on 21 metals, its reflectance near 633 nm missed the measured one by 4 percentage points in the median, but by 19 to 28 in copper, TiN and AuAl₂, and in an earlier test by 38 in VN."}, "notes": ["The spectrum is that of independent particles, without local fields or spin–orbit coupling. The free electrons' damping isn't calculated, but taken as 0.1 eV. The transitions between bands are smeared by 0.1 eV, and their lifetimes, which would smooth peaks and dips, are left out.", "A reflectance is a flat surface's at normal incidence, and the colour is that of its mirror reflection in daylight. They and ε are means over polarisations. The film is free-standing and has that mean ε, and the sunlight is AM1.5G. The sphere is far smaller than the wavelength, and a value for a range is a mean over photon energy. The dip is the lowest clear local minimum from 390 to 750 nm, and its place is only rough.", "The lowest plasmon is taken as the first energy at which ε₁ rises through zero with an ε₂ under 2, or under 5 if that zero is sharp. The strongest peak of energy loss can lie far higher. Over 8 eV ε₁ often grazes zero, so the plasmon can be many eV wide, and another zero could have counted. Its energy hasn't been tested against measurement."], "caution": "The crystal's structure or ground state is in some doubt; see the notes after the results.", "values": {"unscreened_plasma_energy_of_free_electrons_eV": 3.57, "least_unscreened_plasma_energy_over_polarisations_eV": 1.54, "polarisation_of_plasmon_and_onset": "along a", "lowest_plasmon_eV": 9.12, "interband_onset_eV": null, "reflectance_percent": {"450 nm": 47, "550 nm": 49, "633 nm": 45, "650 nm": 45}, "permittivity_at_633_nm": {"ε1": 2.5, "ε2": 12}, "dip_in_reflectance": {"wavelength_nm": 630, "reflectance_percent": 45}, "interband_ε2": {"0.5 eV": 35, "0.75 eV": 33, "1 eV": 24, "1.25 eV": 19, "1.5 eV": 11, "2 eV": 12, "3 eV": 7.9, "5 eV": 5.8}, "colour_CIELAB": {"L*": 75, "a*": -3, "b*": 1, "C*": 3}, "sunlight_absorbed_by_an_opaque_piece_percent": 48, "daylight_through_a_10_nm_film_percent": 35, "width_of_hyperbolic_range_eV": 0.0, "absorption_of_a_small_sphere_in_water_um2_per_um3": {"400 to 700 nm": 24, "700 to 1350 nm": 7.3}, "mean_interband_ε2_from_800_to_2500_nm": 24}, "structure": {"cell": {"a": 4.68, "b": 6.017, "c": 9.995}, "sites": [["Ba", "4i", 0, 0, 0.3007], ["Pd", "4g", 0, 0.2551, 0], ["Sn", "2b", 0, 0.5, 0.5]], "relaxed_in": "r²SCAN", "starting_structure": "a calculated one from the Alexandria database"}, "ground_state": {"method": "r²SCAN", "program": "dft", "energy_above_hull_meV_per_atom": 56, "magnetic_order": "none"}, "notes_on_the_results": {"notes": ["The free electrons' plasma energy is 3.57 eV (4.8 along a, 3.5 along b and 1.5 along c). The plasmon is given for light polarised along a, where the crystal conducts best. That polarisation's ε₁ first rises through zero at 3.23 eV, but with an ε₂ of 4.7 that is too damped to count as a plasmon. With such a loss a zero counts only if its width is under a fifth of its energy, and this one's width is 1.33 eV. The lowest zero that is sharp, or has little loss, is the plasmon at 9.12 eV.", "Up to 8 eV, the mean ε₂ of the transitions between bands has local peaks of 37 at 0.6 eV and 8.5 at 3.7 eV. For light polarised along a, the ε₂ of the transitions between bands is already over 1 at 0.3 eV, the lowest energy that is looked at, so no onset is given. A clear window, in which it stays under 1 just above the plasmon, is looked for only where the plasmon lies under 5 eV.", "At 633 nm, by axis, ε is −1.8 + 11i along a, −1.2 + 13i along b and 10 + 12i along c. Depending on the polarisation, it reflects 48% along a, 48% along b and 39% along c, a contrast of 9 points.", "Between 0.5 and 5 eV, a small sphere of it in water absorbs with its most prominent peak at 3.12 eV, where its cross-section for each volume is 43 μm² per μm³ and ε is −0.91 + 4.7i for the polarisation that absorbs most. By 5 eV that cross-section has risen further, to 78. The sphere's plasmon needs ε₁ near −3.5 and a small ε₂.", "From 0.3 eV, the lowest energy that is looked at, to 3.87 eV, ε₁ is negative for one polarisation and positive for another, and that is the widest of several such stretches. But to count as hyperbolic it has to be larger in size than ε₂ in both, and no such range is 0.05 eV wide. Within that stretch it comes nearest at 1.55 eV, where ε is −8.8 + 9.8i along a, −5.2 + 14i along b and 7.7 + 8.8i along c.", "The remaining notes are on the crystal's structure and ground state.", "The crystal lies 56 meV per atom above another structure of this formula, one built by analogy with a form of Sr₂Pd₂Al, in space group Fdd2."]}, "run_times": {"this_property": ["r²SCAN single point with independent-particle optics (5 atoms, 480 k-points, 240-point k-mesh for the optics, 95 bands, k·p interpolation between the k-points): 48 s on 4 vCPUs (AMD EPYC)."]}}